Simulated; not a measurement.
{"formula": "Ca2MgTeO6", "space_group": "P2_1/c", "property": "elastic stiffness", "method": {"name": "r²SCAN, from the stresses under strains of about 1% with the atoms relaxed, at 0 K", "program": "dft", "known_error": "In our tests of r²SCAN on semiconductors and insulators without moments, the bulk modulus was typically 6% from the measured one (167 crystals), and the shear modulus 4%, mostly too high (57)."}, "notes": ["The constants are the independent ones, in Voigt's notation, with x along a and y in the plane of a and b.", "The first three moduli are a polycrystal's, as Hill's means of Reuss's and Voigt's bounds, and they give the sound speeds and the Debye temperature. The hydrostatic bulk modulus is a single crystal's, in the limit of zero pressure. The minimum conductivity is Cahill's estimate of what vibrations alone would carry in the same solid fully disordered, at high temperature, and isn't the crystal's.", "An elastically stable crystal can still have unstable vibrations.", "The values leave out spin–orbit coupling.", "The remaining notes are on the crystal's structure and ground state.", "The gap in r²SCAN is typically 20 to 30% too narrow, by our tests."], "values": {"bulk_modulus_GPa": 140, "shear_modulus_GPa": 82.3, "young_modulus_GPa": 206, "poisson_ratio": 0.25, "elastically_stable": true, "elastic_constants_GPa": {"C11": 246, "C12": 87.5, "C13": 92.0, "C22": 241, "C23": 88.7, "C33": 240, "C44": 104, "C55": 87.8, "C66": 71.0, "C15": 3.2, "C25": -2.9, "C35": 4.1, "C46": 1.1}, "density_g_per_cm3": 4.67, "hydrostatic_bulk_modulus_GPa": 140, "bulk_modulus_bounds_GPa": [140, 140], "shear_modulus_bounds_GPa": [81.5, 83.0], "universal_anisotropy_index": 0.1, "bulk_over_shear_modulus": 1.71, "young_moduli_along_x_y_z_GPa": [197, 194, 190], "linear_compressibilities_along_x_y_z_per_TPa": [2.31, 2.43, 2.39], "longitudinal_sound_speed_km_per_s": 7.32, "transverse_sound_speed_km_per_s": 4.2, "mean_sound_speed_km_per_s": 4.66, "debye_temperature_K": 612, "minimum_lattice_thermal_conductivity_W_per_m_K": 1.7}, "structure": {"cell": {"a": 5.431, "b": 5.558, "c": 9.436, "beta": 124.98}, "sites": [["Ca", "4e", 0.2371, 0.0487, 0.7487], ["Mg", "2a", 0, 0, 0], ["Te", "2d", 0.5, 0, 0.5], ["O", "4e", 0.171, 0.1962, 0.4562], ["O", "4e", 0.259, 0.7169, 0.4514], ["O", "4e", 0.3485, 0.0285, 0.26]], "relaxed_in": "r²SCAN", "starting_structure": "a calculated one from the Alexandria database"}, "ground_state": {"method": "r²SCAN", "program": "dft", "energy_above_hull_meV_per_atom": 0, "magnetic_order": "none"}, "run_times": {"this_property": ["r²SCAN relaxation in a fixed cell for the elastic constants, 9 runs (20 atoms, 90 k-points): from 8 s (1 step) to 29 s (4 steps) on 16 vCPUs (AMD EPYC), summing to 2.9 min."]}}